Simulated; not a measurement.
{"formula": "C10H10Cl2N6O", "space_group": "P-1", "property": "refractive index and optical absorption", "method": {"name": "r²SCAN+rVV10 by independent particles, moved to HSE06's gap, without excitons, local fields, phonons or spin–orbit coupling", "program": "dft", "known_error": "In our tests on three crystals of molecules or rare-gas atoms the refractive index was 6 to 9% too high, partly because their relaxed cells are denser than the measured ones."}, "notes": ["Local fields, which are strong in a molecule or a molecular ion, would lower the index most along its bonds, and can halve the birefringence, though they hardly changed a carbonate's.", "The onsets rest on HSE06's gap, which is too narrow in such crystals, and leave out excitons, which lower a real edge and so take back much of that error, or reverse it. In our two tests, that gap lay 0.3 and 0.4 eV above the measured edge of absorption.", "Coordinates of k are in the reciprocal axes of the conventional cell.", "The remaining notes are on the crystal's structure and ground state.", "In a crystal of molecules, the gap in r²SCAN+rVV10 was typically 35 to 45% narrower than by G₀W₀ in our tests."], "values": {"refractive_index_at_long_wavelengths": 1.79, "electronic_permittivity": 3.2, "refractive_index_at_589_nm": 1.83, "refractive_index_at_589_nm_by_polarisation": {"at 26° from a": 1.72, "at 14° from c": 1.82, "at 46° from b": 1.95}, "birefringence_at_long_wavelengths": 0.205, "birefringence_at_589_nm": 0.231, "abbe_number": 24, "onset_of_direct_absorption_at_1_per_μm_eV": 4.5, "onset_above_band_gap_eV": 0.04, "onset_of_direct_absorption_at_10_per_μm_eV": 4.57, "direct_absorption_at_589_nm_per_μm": 0, "efficiency_of_an_ideal_solar_cell_0.5_μm_thick_by_direct_absorption_percent": 0.0}, "structure": {"cell": {"a": 7.295, "b": 7.397, "c": 12.006, "alpha": 95.37, "beta": 92.89, "gamma": 112.03}, "sites": [["C", "2i", 0.0818, 0.0453, 0.3699], ["C", "2i", 0.092, 0.1152, 0.6645], ["C", "2i", 0.1004, 0.2479, 0.4029], ["C", "2i", 0.0951, 0.3311, 0.9236], ["C", "2i", 0.152, 0.3658, 0.038], ["C", "2i", 0.1916, 0.4734, 0.8552], ["C", "2i", 0.3008, 0.5393, 0.0873], ["C", "2i", 0.3044, 0.1469, 0.6732], ["C", "2i", 0.3456, 0.6464, 0.9039], ["C", "2i", 0.3975, 0.6803, 0.0188], ["H", "2i", -0.0267, 0.1971, 0.8889], ["H", "2i", 0.1105, 0.552, 0.7021], ["H", "2i", 0.2115, 0.5767, 0.5272], ["H", "2i", 0.3042, 0.6449, 0.4122], ["H", "2i", 0.3364, 0.0599, 0.6042], ["H", "2i", 0.34, 0.5637, 0.177], ["H", "2i", 0.3458, 0.0998, 0.751], ["H", "2i", 0.3934, 0.3027, 0.6729], ["H", "2i", 0.4037, 0.3378, 0.4488], ["H", "2i", 0.5165, 0.8164, 0.0539], ["O", "2i", 0.0475, 0.707, 0.6032], ["N", "2i", 0.0255, 0.2599, 0.6925], ["N", "2i", 0.1436, 0.4463, 0.7383], ["N", "2i", 0.1764, 0.8059, 0.3225], ["N", "2i", 0.2393, 0.9897, 0.3627], ["N", "2i", 0.2837, 0.3769, 0.4381], ["N", "2i", 0.321, 0.5736, 0.4785], ["Cl", "2i", 0.0272, 0.1891, 0.1224], ["Cl", "2i", 0.475, 0.8153, 0.8176]], "relaxed_in": "r²SCAN+rVV10", "starting_structure": "a measured one from the Crystallography Open Database"}, "ground_state": {"method": "r²SCAN+rVV10", "program": "dft", "energy_above_hull_meV_per_atom": 357, "magnetic_order": "none"}, "notes_on_the_results": {"notes": ["Every transition is moved up by 0.87 eV, which makes the least direct gap 4.49 eV, as in HSE06. The band gap in HSE06 is 4.46 eV, and without phonons nothing is absorbed between the two.", "The transition across r²SCAN+rVV10's least direct gap, at a point near k = (−0.02, 0.21, 0.07), is weak: its Kane energy 2|p|²/m is 0.08 eV, as a mean over polarisations. The first transition at that point whose mean Kane energy is 1 eV or more lies 0.78 eV higher. But absorption is strong just above that gap, so the transition across the least direct gap doesn't describe the edge.", "The polarisations' onsets lie close together: their spread, from where one reaches 1 per μm to where all do, is 0.03 eV.", "Up to 11 eV, the mean ε₂, smoothed by 0.1 eV, has peaks of 3.7 at 5.3 eV and 4.4 at 6.1 eV."]}, "run_times": {"this_property": ["HSE06 single point with band energies (58 atoms, 12 k-points, bands at 8 k-points): 60 s on 16 vCPUs (Intel Xeon).", "r²SCAN+rVV10 single point with independent-particle optics (58 atoms, 32 k-points, 16-point k-mesh for the optics, 243 bands, k·p interpolation between the k-points): 50 s on 16 vCPUs (Intel Xeon).", "r²SCAN+rVV10 single point with independent-particle optics (58 atoms, 32 k-points, 1 k-point for the optics, 89 empty bands): 22 s on 16 vCPUs (AMD EPYC).", "Together these used 35 vCPU-minutes."]}}